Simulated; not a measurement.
{"property": "migration barrier, by several methods", "host": "MgO", "host_structure": "rock-salt", "defect": "interstitial Co", "charge": 0, "unpaired_electrons": 1, "definition": "The highest point of the lowest path that was found on which the guest can travel without end in at least one direction, counted from the defect's lowest form (a form is a relaxed local minimum), at a fixed charge and spin. As for diffusion in equilibrium, the path needn't pass through that form, though a guest that starts there has to get out of it first. The guest may take a host atom's site while that atom stays beside it (within 3.3 Å for the lowest form, unless the path has a lower one, and about 4.7 Å on the way, or 0.3 Å more in the larger cell). It leaves out the energy to form the defect, and any trapping at others. That path is r²SCAN's, for travel in all three dimensions. A rough first look in r²SCAN tried the charges +3, +2, +1 and 0. This one was taken as the lowest of those over part of the gap. It needn't be the stable one at a given Fermi level.", "in_every_method": "The structures are r²SCAN's, in fixed supercells on the host's r²SCAN lattice, and the other methods' values are at those. A method shares the doubts of those that it builds on. There is no zero-point, thermal or spin–orbit term, and the two functionals have no added dispersion term. The number of unpaired electrons is held.", "check_against_measurements": "The only measured barriers of interstitials in oxides were of H, Li and He in TiO₂, SnO₂ and In₂O₃. The methods agreed far better with each other than with those. The search can miss a lower form or path, which no later method would mend, and a measured barrier can include trapping or be along a harder direction.", "methods": [{"method": "r²SCAN", "program": "dft", "how": "Plane-wave PAW DFT, on the host's r²SCAN lattice, with the supercell fixed and all atoms free. Forms were relaxed from many starts and joined by climbing-image elastic bands, in r²SCAN at 420 eV, in 128 sites with one mean-value k-point. The search then went on from its low forms and hops in 250 sites with the Γ point. In all it took 67 relaxations and 31 bands in r²SCAN. r²SCAN's barrier is from single points on the deciding structures, at 520 eV with one mean-value k-point. Those runs were made earlier, and aren't among the times below.", "known_error": "It missed 5 measured barriers in oxides by 0.42 eV on average (at worst 1.16 too low).", "barrier_eV": 0.1}, {"method": "HSE06", "program": "dft", "how": "r²SCAN's value, plus the change from r²SCAN to HSE06 in self-consistent single points, in 128 sites at 520 eV with one mean-value k-point.", "known_error": "It missed 5 measured barriers in oxides by 0.44 eV on average (at worst 1.17 too low).", "barrier_eV": 0.14}, {"method": "RPA+ on r²SCAN's orbitals", "program": "dft", "how": "r²SCAN's value, plus the change from r²SCAN to exact exchange with random-phase correlation and a local short-range correction, evaluated once on r²SCAN's orbitals. That is for the whole cell of 128 sites at 500 eV, without the cores' correlation, at the one k-point (½, ½, 0).", "known_error": "It missed 5 measured barriers in oxides by 0.47 eV on average (at worst 1.16 too low). Another k-point moved its change by up to 0.24 eV in a test with a small gap, and by 0.03 or less in four others.", "barrier_eV": 0.11, "each_run_with_its_scf": ["30.6 minutes on 60 vCPUs, with 51 GiB", "62.8 minutes on 60 vCPUs, with 52 GiB"]}, {"method": "RPA+ on HSE06's orbitals", "program": "dft", "how": "HSE06's value, plus the change from HSE06 to exact exchange with random-phase correlation and a local short-range correction, evaluated once on HSE06's orbitals. That is for the whole cell of 128 sites at 500 eV, without the cores' correlation, at the one k-point (½, ½, 0).", "known_error": "It missed 5 measured barriers in oxides by 0.47 eV on average (at worst 1.16 too low). Other k-points moved its change by up to 0.05 eV in five hops in Si and Ge.", "barrier_eV": 0.1, "each_run_with_its_scf": ["76.0 minutes on 60 vCPUs, with 66 GiB", "94.7 minutes on 60 vCPUs, with 66 GiB"]}, {"method": "CCSD(T) embedded in RPA+", "program": "dft", "how": "The value in RPA+ on HSE06's orbitals, plus the change when coupled cluster with singles, doubles and perturbative triples replaces it for 33 electrons on and around 1 Co and 2 O, in the same cell and at the same k-point. It keeps about 8 to 11 virtual natural orbitals for each occupied one, with an MP2 correction for more. The rest of the crystal stays in RPA+.", "known_error": "It missed 5 measured barriers in oxides by 0.46 eV on average (at worst 1.13 too low). A larger region or more virtual orbitals moved it by up to 0.03 eV in five simple closed-shell hops.", "doubts": ["Some of these results are doubtful; see the notes after them."], "barrier_eV": 0.11, "each_run_with_its_scf_and_rpa": ["93.3 minutes on 60 vCPUs, with 66 GiB", "170.9 minutes on 60 vCPUs, with 66 GiB"], "notes_on_the_results": {"doubts": ["The program warned of embedding_open_shell_cut, as given below."]}}], "warnings_in_those_runs": {"correlation_precision": "With these settings, the correlated method runs partly below double precision.", "embedding_open_shell_cut": "Energy differences, such as spin gaps, can be wrong by several tenths of an eV."}, "structures": {"about": "r²SCAN's places in the smaller cell, in Å, of the atoms near the change, at the minimum and then at the saddle, where like atoms are paired by nearness. The saddle needn't lie beside the minimum, so the arrows needn't show a single hop, and an atom's periodic image may be nearer to the guest than the place that is shown. A star marks CCSD(T)'s region.", "unit_cell_ang": [[4.204, 0.0, 0.0], [0.0, 4.204, 0.0], [0.0, 0.0, 4.204]], "supercell_ang": [[0.0, 8.409, 8.409], [8.409, 0.0, 8.409], [8.409, 8.409, 0.0]], "atoms": ["Co* 0.00 0.00 0.00 → 0.06 0.59 -0.45", "O* -1.26 0.00 -1.26 → -1.38 -0.14 -1.19", "O* 1.27 0.00 1.27 → 1.15 0.03 1.17", "O 1.14 2.15 -1.13 → 1.15 2.22 -1.01", "Mg 1.45 -0.01 -1.44 → 1.53 -0.42 -1.46", "Mg -1.44 -0.01 1.45 → -1.21 -0.05 1.24", "Mg -1.05 2.09 -1.05 → -1.21 2.28 -1.09", "Mg 1.06 2.09 1.06 → 1.08 2.15 1.10", "O -1.14 2.15 1.14 → -1.13 2.17 1.13", "Mg -1.05 -2.09 -1.05 → -1.05 -2.10 -1.05", "Mg 1.05 -2.09 1.05 → 1.05 -2.06 1.04", "O -1.14 -2.16 1.14 → -1.06 -2.11 1.07", "O 1.14 -2.16 -1.14 → 1.14 -2.25 -1.10", "Mg -1.06 0.00 -3.22 → -1.05 -0.01 -3.15", "O 1.10 0.00 -3.29 → 1.14 -0.06 -3.29", "Mg 1.06 2.14 -3.20 → 1.05 2.08 -3.10", "O -1.04 2.10 -3.17 → -1.06 2.12 -3.15"]}, "run_times": ["r²SCAN single point, in the DFT code, 2 runs (129 atoms): 21 to 37 s each on 16 vCPUs (AMD EPYC).", "HSE06 single point, in the DFT code, 2 runs (129 atoms): 178 to 308 s each on 16 vCPUs (AMD EPYC).", "RPA+ single point on r²SCAN's orbitals, in the DFT code, 2 runs (129 atoms): 1,839 to 3,767 s each on 60 vCPUs (AMD EPYC, Intel Xeon).", "RPA+ single point on HSE06's orbitals, in the DFT code, 2 runs (129 atoms): 4,563 to 5,685 s each on 60 vCPUs (Intel Xeon).", "CCSD(T) within RPA+ single point on HSE06's orbitals, in the DFT code, 2 runs (129 atoms): 5,601 to 10,255 s each on 60 vCPUs (AMD EPYC, Intel Xeon)."]}